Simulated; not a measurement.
{"material": "amorphous Al₀.₉Sm₀.₁O₁.₅ on GaN", "family": "amorphous insulators on GaN and silicon carbide", "design": {"channel": "GaN", "host": "Al", "guest": "Sm", "share": 0.1, "nitrogen": 0}, "what": "one cell of amorphous Al₀.₉Sm₀.₁O₁.₅", "formula": "Al43Sm5O72", "method": "Quenched from the melt with the learned potential PET-MAD, which also gave the vibrations, and relaxed with its cell in r²SCAN (our DFT code). The gap with vibrations is from one snapshot, so its difference from the gap at rest is noisy. A gap is at Γ. It passes over one filled level for every 20 anions, and up to as many empty ones that are spread over fewer than ten atoms. Our DFT code is version 0.2.0, and VASP is version 6.6.1, in our patched build r10. PET-MAD gives forces in two ways, as the gradient of its energy and by a quicker direct prediction, which needn't agree with it. This cell was quenched with the gradient, and the glasses in the method's own check against measurements with the direct forces. The optical permittivity is from r²SCAN in VASP.", "check_against_measurements": {"summary": "Barriers for holes were compared with 18 photoemission values from three groups, mostly of simple oxides on GaN. A change of insulator within one group's values was 0.63 eV off, against 1.03 eV for predicting no change, but among the metal oxides alone it was hardly better than predicting no change. Barriers for electrons failed the same check (1.6 eV off, no better than no change), and oxynitrides, the interface's own dipole and the other properties are unchecked.", "properties": {"barrier for holes": {"bar": "missed, with an error in a change of 0.63 eV, where 0.5 was allowed and predicting no change gives 1.03", "least_change_taken_as_resolved": "0.65 eV"}}, "failed": {"barrier for electrons": "an error in a change of 1.63 eV, against a bar of 0.50 and 1.60 for predicting no change"}}, "known_limit": "Against 12 measured cases on GaN and SiC, ten of this method's conduction edges were within about 0.8 eV, as often high as low. MgO's was about 3 eV too low, and that of an oxide of Al and Ti 1.5 eV too high. So a change in the barrier for electrons between insulators was no better than predicting none. Where our DFT code holds a lanthanide's 4f shell in the core, it uses pslibrary's PAW files with an added f projector. That projector was set by agreement with VASP, so a repeat in VASP isn't wholly independent.", "caveats": ["The learned potential treated Sm as Y. DFT has Sm with its 4f shell in the core, so the edges leave out any 4f levels.", "By our own rule, a cell is partly crystallised if its cations' strongest Bragg peak is over half a perfect crystal's. Glassy ones have 0.15 to 0.4 of it, and some lie between.", "The hybrid's gaps of these glasses can miss those of real films by about 2 eV either way. Silica's is 9.9 eV against a measured 8.9 (Afanas'ev and Stesmans, 2000), and MgO's barriers on GaN are 2.3 eV for holes and 0.1 for electrons, against a measured 1.2 and 2.8 (Supardan and colleagues, 2019)."], "quench_ps": 14.1, "partly_crystallised": false, "density_g_cm3": 3.322, "optical_permittivity_zz": 2.681, "gap_ev": {"r2scan": 4.634, "hse06": 5.718, "dielectric_dependent_pbe0": 7.685, "dielectric_dependent_pbe0_with_vibrations": 7.401}, "cations": {"Al": {"anions_around": 4.256, "median_bond_angstrom": 1.788}, "Sm": {"anions_around": 6.6, "median_bond_angstrom": 2.38}}, "largest_force_left_ev_angstrom": 0.028, "structure_from_learned_potential": {"lattice_angstrom": [[11.486, 0.0, 0.0], [0.0, 11.486, 0.0], [0.0, 0.0, 11.486]], "sites_fractional": [["O", 0.7742, 0.7343, 0.1246], ["O", 0.7056, 0.2817, 0.9594], ["O", 0.9834, 0.6971, 0.5475], ["O", 0.4925, 0.7485, 0.1272], ["O", 0.2829, 0.6825, 0.2718], ["O", 0.7343, 0.7396, 0.7706], ["O", 0.3131, 0.4838, 0.0454], ["Al", 0.813, 0.8708, 0.0885], ["Sm", 0.2679, 0.0292, 0.0413], ["O", 0.8524, 0.1302, 0.8617], ["O", 0.6218, 0.5934, 0.9868], ["O", 0.5213, 0.3926, 0.9608], ["O", 0.3751, 0.66, 0.5967], ["O", 0.3634, 0.2309, 0.4656], ["Al", 0.5139, 0.7019, 0.9798], ["O", 0.5789, 0.8419, 0.9485], ["Al", 0.6514, 0.1187, 0.4636], ["Al", 0.1852, 0.7614, 0.3582], ["Sm", 0.242, 0.6575, 0.0797], ["Sm", 0.4784, 0.6822, 0.3116], ["O", 0.1268, 0.9029, 0.6879], ["Al", 0.7607, 0.7936, 0.4016], ["Al", 0.7126, 0.6026, 0.1172], ["Al", 0.0982, 0.7548, 0.6384], ["Al", 0.8441, 0.2207, 0.9806], ["Sm", 0.7047, 0.1797, 0.7426], ["Al", 0.4556, 0.272, 0.5756], ["O", 0.2986, 0.0463, 0.8483], ["O", 0.5362, 0.1833, 0.8362], ["Al", 0.268, 0.9516, 0.733], ["Al", 0.2877, 0.3814, 0.7059], ["Al", 0.8602, 0.7203, 0.653], ["O", 0.197, 0.7746, 0.5105], ["O", 0.1322, 0.1601, 0.1079], ["Al", 0.9886, 0.8438, 0.266], ["Sm", 0.2574, 0.3073, 0.0847], ["Al", 0.5501, 0.2367, 0.9861], ["O", 0.8001, 0.4867, 0.0582], ["O", 0.7832, 0.8171, 0.5557], ["O", 0.0807, 0.7023, 0.9753], ["Al", 0.261, 0.1374, 0.562], ["O", 0.0693, 0.5013, 0.1192], ["Al", 0.9553, 0.6282, 0.416], ["O", 0.7389, 0.4612, 0.823], ["O", 0.5953, 0.2196, 0.5682], ["Al", 0.032, 0.0083, 0.634], ["O", 0.755, 0.1339, 0.3428], ["O", 0.9558, 0.2536, 0.4803], ["O", 0.9656, 0.8745, 0.1192], ["Al", 0.3844, 0.4556, 0.9129], ["Al", 0.9016, 0.3617, 0.386], ["O", 0.2046, 0.3613, 0.276], ["Al", 0.3408, 0.8129, 0.564], ["Al", 0.6737, 0.4405, 0.9592], ["O", 0.9017, 0.9693, 0.7025], ["O", 0.9744, 0.5147, 0.8703], ["O", 0.6916, 0.9597, 0.1396], ["O", 0.3048, 0.3219, 0.8619], ["Al", 0.7558, 0.958, 0.6145], ["O", 0.7605, 0.4021, 0.3986], ["O", 0.2131, 0.8551, 0.0673], ["Al", 0.9138, 0.9901, 0.8559], ["Al", 0.6895, 0.5306, 0.3788], ["O", 0.5353, 0.0668, 0.3467], ["O", 0.4169, 0.4133, 0.6051], ["O", 0.3468, 0.8223, 0.7252], ["O", 0.1114, 0.141, 0.6401], ["Al", 0.2743, 0.2433, 0.3448], ["Al", 0.0346, 0.2791, 0.6189], ["O", 0.042, 0.7057, 0.3144], ["O", 0.1718, 0.6638, 0.7434], ["O", 0.0504, 0.9678, 0.9163], ["O", 0.4431, 0.9852, 0.1338], ["O", 0.3961, 0.1865, 0.0048], ["Al", 0.8801, 0.4571, 0.7573], ["O", 0.9635, 0.3229, 0.2474], ["O", 0.8023, 0.6427, 0.3943], ["Al", 0.6923, 0.8658, 0.8464], ["O", 0.3304, 0.5119, 0.7812], ["Al", 0.0718, 0.8517, 0.0086], ["O", 0.0004, 0.486, 0.3851], ["O", 0.9822, 0.0987, 0.2927], ["Al", 0.3304, 0.6662, 0.7574], ["O", 0.789, 0.1017, 0.5554], ["O", 0.3114, 0.9942, 0.5898], ["O", 0.859, 0.8788, 0.3284], ["Al", 0.0928, 0.0328, 0.3716], ["O", 0.3515, 0.1969, 0.2232], ["Al", 0.8911, 0.115, 0.4296], ["O", 0.9951, 0.0066, 0.4871], ["O", 0.9136, 0.3225, 0.7035], ["Al", 0.9903, 0.1917, 0.1661], ["O", 0.8243, 0.5681, 0.661], ["Al", 0.0508, 0.6474, 0.8391], ["O", 0.9623, 0.3084, 0.0127], ["O", 0.6814, 0.9835, 0.749], ["O", 0.8488, 0.1404, 0.1119], ["O", 0.5954, 0.1784, 0.1351], ["O", 0.1306, 0.9015, 0.3075], ["O", 0.9719, 0.7435, 0.7538], ["O", 0.5549, 0.5792, 0.717], ["Al", 0.3778, 0.182, 0.8377], ["Al", 0.4815, 0.5522, 0.5896], ["Al", 0.5358, 0.9242, 0.4119], ["Al", 0.0724, 0.4339, 0.2559], ["O", 0.1917, 0.1338, 0.415], ["Al", 0.6951, 0.5927, 0.7506], ["O", 0.3809, 0.6711, 0.9164], ["O", 0.6197, 0.8142, 0.3447], ["Al", 0.476, 0.1135, 0.2113], ["O", 0.8138, 0.9016, 0.9363], ["O", 0.3502, 0.2134, 0.6793], ["O", 0.6306, 0.5648, 0.2402], ["Al", 0.9526, 0.4606, 0.0228], ["Al", 0.556, 0.8893, 0.0997], ["O", 0.1564, 0.3676, 0.6331], ["O", 0.6226, 0.9753, 0.5231], ["Al", 0.7231, 0.1053, 0.1928], ["O", 0.5601, 0.5658, 0.4571], ["O", 0.4144, 0.8365, 0.431]]}, "structure_after_r2scan": {"lattice_angstrom": [[11.319, 0.046, -0.049], [0.046, 11.835, 0.021], [-0.049, 0.021, 11.435]], "sites_fractional": [["O", 0.7658, 0.736, 0.1168], ["O", 0.7103, 0.2857, 0.962], ["O", 0.984, 0.6914, 0.5509], ["O", 0.4927, 0.7492, 0.1244], ["O", 0.2793, 0.6814, 0.2764], ["O", 0.7333, 0.7403, 0.7749], ["O", 0.3145, 0.4815, 0.0424], ["Al", 0.8103, 0.8682, 0.0874], ["Sm", 0.2564, 0.0234, 0.0302], ["O", 0.8612, 0.1314, 0.8686], ["O", 0.6168, 0.5924, 0.9831], ["O", 0.5227, 0.3886, 0.9645], ["O", 0.3686, 0.6429, 0.5927], ["O", 0.3568, 0.2445, 0.4658], ["Al", 0.5126, 0.705, 0.9762], ["O", 0.5787, 0.8417, 0.9474], ["Al", 0.6475, 0.1125, 0.459], ["Al", 0.183, 0.7627, 0.3591], ["Sm", 0.238, 0.6529, 0.0811], ["Sm", 0.4788, 0.6785, 0.3127], ["O", 0.134, 0.9045, 0.686], ["Al", 0.7601, 0.7938, 0.4056], ["Al", 0.711, 0.6048, 0.1136], ["Al", 0.0967, 0.7599, 0.6406], ["Al", 0.8517, 0.2268, 0.9814], ["Sm", 0.7145, 0.1832, 0.7366], ["Al", 0.4569, 0.2735, 0.5739], ["O", 0.3079, 0.0434, 0.8368], ["O", 0.5411, 0.1876, 0.8336], ["Al", 0.283, 0.9504, 0.7188], ["Al", 0.29, 0.381, 0.7074], ["Al", 0.8575, 0.7188, 0.6541], ["O", 0.1946, 0.7716, 0.5116], ["O", 0.1251, 0.157, 0.1089], ["Al", 0.9856, 0.8439, 0.27], ["Sm", 0.2523, 0.3036, 0.0757], ["Al", 0.5538, 0.2355, 0.985], ["O", 0.7997, 0.491, 0.0572], ["O", 0.7851, 0.8195, 0.5595], ["O", 0.0693, 0.7032, 0.9761], ["Al", 0.2598, 0.1463, 0.5619], ["O", 0.0659, 0.5035, 0.1202], ["Al", 0.9575, 0.6263, 0.4173], ["O", 0.7349, 0.4638, 0.8238], ["O", 0.5947, 0.2159, 0.5588], ["Al", 0.0384, 0.0119, 0.6386], ["O", 0.7538, 0.1316, 0.3412], ["O", 0.9543, 0.2536, 0.4828], ["O", 0.9629, 0.8717, 0.1223], ["Al", 0.386, 0.449, 0.9129], ["Al", 0.9035, 0.3616, 0.3882], ["O", 0.2048, 0.3599, 0.273], ["Al", 0.3432, 0.7864, 0.5597], ["Al", 0.6737, 0.4389, 0.9615], ["O", 0.9062, 0.9769, 0.7068], ["O", 0.9733, 0.5202, 0.866], ["O", 0.6928, 0.9596, 0.1381], ["O", 0.3075, 0.3202, 0.8602], ["Al", 0.7573, 0.9583, 0.6154], ["O", 0.7629, 0.4063, 0.4022], ["O", 0.21, 0.8493, 0.0706], ["Al", 0.917, 0.9935, 0.8607], ["Al", 0.6941, 0.5325, 0.3808], ["O", 0.5303, 0.0611, 0.3445], ["O", 0.4276, 0.4107, 0.6142], ["O", 0.3537, 0.8167, 0.7119], ["O", 0.1097, 0.1457, 0.643], ["Al", 0.2728, 0.2424, 0.3406], ["Al", 0.0329, 0.2801, 0.6229], ["O", 0.0389, 0.7081, 0.3159], ["O", 0.1719, 0.6685, 0.7458], ["O", 0.056, 0.9666, 0.9231], ["O", 0.4409, 0.982, 0.1309], ["O", 0.3978, 0.1823, 0.9999], ["Al", 0.8763, 0.4593, 0.7557], ["O", 0.9654, 0.3203, 0.2501], ["O", 0.8021, 0.6459, 0.3978], ["Al", 0.6932, 0.8668, 0.8456], ["O", 0.3287, 0.5101, 0.7844], ["Al", 0.0678, 0.8472, 0.0106], ["O", 0.9996, 0.4862, 0.3828], ["O", 0.9815, 0.0957, 0.2984], ["Al", 0.3326, 0.6612, 0.7586], ["O", 0.7891, 0.0979, 0.5543], ["O", 0.3153, 0.0107, 0.5846], ["O", 0.8556, 0.8786, 0.3316], ["Al", 0.0965, 0.03, 0.3756], ["O", 0.3516, 0.1951, 0.2211], ["Al", 0.8918, 0.116, 0.4328], ["O", 0.9985, 0.0091, 0.4916], ["O", 0.9075, 0.3261, 0.7039], ["Al", 0.9904, 0.1877, 0.1779], ["O", 0.8192, 0.5725, 0.6654], ["Al", 0.0468, 0.6516, 0.8375], ["O", 0.9657, 0.3198, 0.0029], ["O", 0.6831, 0.9821, 0.7497], ["O", 0.8514, 0.1476, 0.1132], ["O", 0.5956, 0.1723, 0.1319], ["O", 0.1286, 0.9003, 0.3121], ["O", 0.9708, 0.7512, 0.7532], ["O", 0.5488, 0.5906, 0.7232], ["Al", 0.3813, 0.1796, 0.8338], ["Al", 0.4856, 0.5467, 0.5935], ["Al", 0.5308, 0.9233, 0.4136], ["Al", 0.0715, 0.4321, 0.2544], ["O", 0.1921, 0.135, 0.4116], ["Al", 0.6917, 0.5979, 0.7614], ["O", 0.3765, 0.6795, 0.9134], ["O", 0.6176, 0.8155, 0.3477], ["Al", 0.4734, 0.1081, 0.2055], ["O", 0.8168, 0.9032, 0.936], ["O", 0.3509, 0.2191, 0.6783], ["O", 0.636, 0.5648, 0.2401], ["Al", 0.9525, 0.4653, 0.0183], ["Al", 0.5548, 0.8875, 0.0989], ["O", 0.1546, 0.3678, 0.6357], ["O", 0.623, 0.9742, 0.5218], ["Al", 0.7253, 0.1022, 0.19], ["O", 0.5653, 0.5634, 0.4625], ["O", 0.4122, 0.8326, 0.434]]}, "run_times": ["r²SCAN and HSE06 on the channel's crystal in our DFT code (4 atoms): 11 s on 16 vCPUs (Intel Xeon).", "melt and quench of the insulator on the channel with PET-MAD, 10 runs (302 atoms): 1,101 to 1,780 s each on 16 vCPUs (AMD EPYC, Intel Xeon).", "r²SCAN relaxation of the stack in our DFT code, 10 runs (392 atoms): 353 to 1,156 s each on 16 vCPUs (AMD EPYC, Intel Xeon).", "melt, quench and vibrations of the glass with PET-MAD, on its energy's gradient, 6 runs (120 atoms): 3,645 to 3,786 s each on 4 vCPUs (AMD EPYC).", "r²SCAN relaxation of the glass in our DFT code, 6 runs (120 atoms): 88 to 318 s each on 16 vCPUs (AMD EPYC).", "levels of the glass in our DFT code, once with HSE06 and twice with dielectric-dependent PBE0, 6 runs (120 atoms): 152 to 267 s each on 16 vCPUs (AMD EPYC, Intel Xeon)."]}